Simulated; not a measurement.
{"formula": "Li3TaO4", "space_group": "Pmn2_1", "property": "band gap under pressure", "method": {"name": "r²SCAN, from cells of slightly less and more volume with the shape and atoms relaxed, at 0 K", "program": "dft", "known_error": "In our tests of r²SCAN on nine mostly stiff crystals without moments, the gap's dE/d ln V was on average 1.0 eV from the measured one and its dE/dP 7 meV per GPa, though a soft crystal's error per GPa can be many times that."}, "notes": ["The slopes leave out spin–orbit coupling, which can change them.", "The remaining notes are on the crystal's structure and ground state.", "In a wide-gap oxide of Ti, V, Nb, Ta, Mo or W, the gap in r²SCAN is typically 0 to 15% below the measured edge of absorption, by our tests."], "caution": "The crystal's structure or ground state is in some doubt; see the notes after the results.", "structure": {"cell": {"a": 6.51, "b": 5.605, "c": 4.895}, "sites": [["Li", "2a", 0, 0.187, 0], ["Li", "4b", 0.2456, 0.3397, 0.4984], ["Ta", "2a", 0, 0.8366, 0.5053], ["O", "2a", 0, 0.1542, 0.3977], ["O", "2a", 0, 0.8344, 0.8848], ["O", "4b", 0.2355, 0.6758, 0.3968]], "relaxed_in": "r²SCAN", "starting_structure": "a calculated one from the Alexandria database"}, "values": {"gap_slope_with_pressure_meV_per_GPa": 45.1, "gap_slope_with_log_volume_eV": -2.71, "least_direct_gap_slope_with_log_volume_eV": -4.71, "hydrostatic_bulk_modulus_GPa": 60.0}, "ground_state": {"method": "r²SCAN", "program": "dft", "energy_above_hull_meV_per_atom": 42, "band_gap_eV": 6.04, "band_gap_with_spin_orbit_eV": 6.02, "magnetic_order": "none"}, "notes_on_the_results": {"notes": ["With 2% less and more volume (steps of 0.02 in ln V), and the shape and atoms relaxed, the pressure changes by +1.21 and −1.19 GPa, which is a bulk modulus of 60.0 GPa. Each 1% of volume changes a by 0.12%, b by 0.16% and c by 0.72%.", "The r²SCAN gap changes by +51 meV when squeezed and by −57 meV when stretched, so dE/d ln V is −2.71 eV and dE/dP is 45.1 meV per GPa.", "The least direct gap changes by +92 meV when squeezed and by −97 meV when stretched, so its dE/d ln V is −4.71 eV and its dE/dP is 78.5 meV per GPa.", "The remaining notes are on the crystal's structure and ground state.", "The crystal lies 42 meV per atom above another structure of this formula, a measured one (COD 2202041) in space group C2/c."]}, "run_times": {"this_property": ["r²SCAN relaxation in a fixed cell, 8 runs (16 atoms, 240 k-points): from 10 s (2 steps) to 18 s (5 steps) on 16 vCPUs (AMD EPYC), summing to 1.8 min.", "r²SCAN single point with band energies, 3 runs (16 atoms, 48 k-points): from 17 s (bands at 57 k-points) to 18 s (bands at 60 k-points) on 4 vCPUs (AMD EPYC), summing to 52 s.", "Together these used 31 vCPU-minutes."]}}